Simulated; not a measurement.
{"formula": "Ag2TeO3", "space_group": "P2_1/c", "property": "point defect", "of": {"defect": "Te on Ag's site", "site": ["Ag", "4e", 0.2635, 0.0737, 0.3861]}, "method": {"name": "r²SCAN supercell at one k-point, searched from several starting structures in PBEsol, corrected for its size, and set against HSE06's band edges", "program": "VASP 6.6.1, with our DFT code for the band edges and the permittivity, and pydefect 0.10.1 for the correction"}, "notes": ["Charges from +3 to +1 were calculated, in a supercell of 96 atoms whose images lie 11.8 Å apart. There, at one mean-value k-point, away from Γ, VASP relaxed twelve defect structures with PBEsol, and then, with r²SCAN, the best at each charge that the defect held. A relaxation stops, often at its first step in the second functional, once it is predicted to gain under 4 meV more in the first or 8 meV in the second, and that gain is counted. One that runs out of steps may have up to 50 meV left. The size correction (after Kumagai and Oba) uses a static permittivity of 10.0 to 13.6 by axis. Of two sites it is on the one that is lowest at a charge of +3, by 0.06 eV in PBEsol. Its other charges were started only there, and on another site its levels may differ.", "The band edges are HSE06's, by our DFT code, 3.1 eV apart. Aligned by the mean electrostatic potential, HSE06's valence-band top lies 0.80 eV below r²SCAN's, and its conduction-band bottom 0.32 eV above r²SCAN's, whose gap is 2.00 eV with the supercell's settings. These values leave out spin–orbit coupling, which narrows the ground state's gap by 0.03 eV. Unless it is said below, a deep level stays put while those edges move, so its depth changes by that edge's shift.", "Only the nearest neighbours are listed, so longer bonds may be left out.", "The remaining notes are on the crystal's structure and ground state.", "r²SCAN puts Cu's and Ag's filled d levels too high, so such a compound's gap is typically 0.8 to 1.5 eV too narrow, and can close."], "caution": "Some of these results are doubtful; see the notes after them.", "structure": {"cell": {"a": 4.912, "b": 10.467, "c": 7.149, "beta": 93.43}, "sites": [["Ag", "4e", 0.2635, 0.0737, 0.3861], ["Ag", "4e", 0.2625, 0.7521, 0.8867], ["Te", "4e", 0.2427, 0.0978, 0.8642], ["O", "4e", 0.1409, 0.611, 0.6277], ["O", "4e", 0.2424, 0.531, 0.1799], ["O", "4e", 0.2753, 0.2377, 0.6997]], "relaxed_in": "r²SCAN", "starting_structure": "a measured one from the Crystallography Open Database"}, "values": {"stable_charges": null, "transition_levels": null, "formation_energy_with_fermi_level_at_valence_band_top_eV": null, "formation_energy_with_fermi_level_in_mid_gap_eV": null}, "ground_state": {"method": "r²SCAN", "program": "our DFT code", "energy_above_hull_meV_per_atom": 32, "magnetic_order": "none"}, "notes_on_the_results": {"notes": ["The defect's levels aren't settled, since at a charge of +3 the whole cell rearranged. Started from the same rearrangement, the perfect supercell gains nothing that matters in PBEsol, so the rearrangement is the defect's own, and reaches too far for this cell.", "The study goes on without counting those runs of the defect, so none of the numbers below is settled. As the Fermi level rises through the gap, the defect's charge goes from +3 to +1, then 0. (+3/+1) lies 0.95 eV above the valence-band top and 2.17 eV below the conduction-band bottom. It takes more than one electron at once (negative U), and there the charge +2 lies 0.28 eV higher. (+1/0) isn't settled: at a charge of 0, its electron might trap itself in so polar a crystal, and no distortion that would trap it was calculated. It isn't known whether the defect can turn negative.", "At a charge of +3, it has 5 O at 1.88 to 2.76 Å, where Ag had 6 O at 2.38 to 2.82 Å (of which 1 O is now 3.68 Å away), and lies 0.5 Å off the site, and one O atom has moved 1.1 Å towards the defect's site. At a charge of +1, it has 4 O at 2.04 to 3.01 Å, where Ag had 6 O at 2.38 to 2.82 Å (of which 2 O are now 3.22 to 3.62 Å away), and lies 0.9 Å off the site.", "Formation energy, not settled: 2.40 eV with the Fermi level in mid-gap (−1.05 eV at the valence-band top and 3.86 eV or less at the conduction-band bottom), with chemical potentials, counted from the elements at 0 K, of −1.50 eV for Te and −0.01 eV for Ag, in equilibrium with solid TeO₂ from the Materials Project, solid Ag₁₃O₆Te (structure by analogy) and solid AgTeO₃ from the Materials Project. By these energies the crystal can't form from O₂ at 1000 K and 1 bar (−1.10 eV for O), so, of the growths that its competing phases allow, the one that needs the least of that gas is taken, whether or not it is the best. Where the energy is below zero, the defect would form until it had moved the Fermi level. These energies put the crystal 32 meV per atom above its competing phases of other formulas, so it is taken as level with them, which narrows the chemical potentials' range or fixes them.", "At a charge of +3 the defect can capture an electron from the conduction-band bottom, which frees 1.90 eV. Its luminescence isn't settled, since its levels aren't, so these numbers are only for information. The atoms then move, by 12.5 amu^½ Å in mass-weighted distance, and give 1.22 eV to phonons, so the emission peaks at 0.68 eV. Of that relaxation, 0.08 eV is the correction for the cell's size, mostly for the ions' polarisation beyond it. The motion and its forces are only those within the cell. By the forces that set off that motion, the phonons' mean energy is 11 meV, and so the Huang–Rhys factor is 116. That makes the band 0.27 eV wide at half its height in the cold, and 0.60 eV at 300 K. The two states' parabolas cross 0.09 eV up, which is the classical barrier to capture without light. Any error in HSE06's gap passes into these energies. This capture is at the level (+3/+2), 1.22 eV above the valence-band top and 1.90 eV below the conduction-band bottom. That isn't among the levels above, since the state at a charge of +2 misses being stable by 0.28 eV where it comes nearest. In that state, with one unpaired electron and 55% of the atoms' spin on one Te and one Ag, it has 4 O at 1.95 to 2.86 Å, where Ag had 6 O at 2.38 to 2.82 Å (of which 2 O are now 2.94 to 3.18 Å away), and lies 0.7 Å off the site.", "At a charge of +3 at least one starting structure didn't settle, or rearranged the whole cell, and is left out.", "These further numbers aren't settled. Another state at a charge of +3 isn't counted, since the whole cell rearranged. If it is counted, then by r²SCAN's own states, at +3, +2 and +1, (+3/+1) lies 1.22 eV above the valence-band top. With a calculated band mass of 1 free-electron masses, a hydrogen-like model would bind the electron at a charge of 0 by roughly 0.099 eV."], "on_the_method": {"known_error": "This sort of defect wasn't checked systematically, but donors' levels deeper than 0.1 eV were 0.4 eV from measured ones on average, and anion vacancies' 0.6 eV; formation energies were 0.5 eV off for Schottky and Frenkel pairs, nearly all in halides, and a like calculation of neutral oxygen vacancies was 0.8 eV off."}}, "run_times": {"this_property": ["Our DFT code, r²SCAN single point (24 atoms, 36 k-points): 12 s on 4 vCPUs (AMD EPYC 9R45).", "Our DFT code, HSE06 single point with band energies (24 atoms, 45 k-points, bands at 1 k-point): 5.6 min on 16 vCPUs (AMD EPYC).", "Our DFT code, r²SCAN single point with band energies (24 atoms, 72 k-points, bands at 4 k-points): 14 s on 16 vCPUs (AMD EPYC).", "Our DFT code, r²SCAN DFPT Γ-point phonons, permittivity and Born charges with their ground state (24 atoms, 48 k-points, further k-points of its own for the field's response): 2.0 min on 16 vCPUs (Intel Xeon).", "pydefect, finite-size charge corrections, 18 runs: 2 to 3 s each on 4 vCPUs (AMD EPYC), summing to 39 s.", "Its runs, timed or not, include those on the perfect crystal, and any on an element, but not those behind its hull of competing phases."]}}